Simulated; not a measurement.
{"formula": "Ba2Ga3Te6O16F5", "space_group": "P4/mbm", "property": "effective masses", "method": {"name": "r²SCAN without spin–orbit coupling or phonons, as the bare bands' conductivity masses, averaged over each edge's carriers at 300 K", "program": "The DFT code and BoltzTraP2 26.3.1", "known_error": "We have no test on bands as narrow as its holes', whose masses depend strongly on the functional, and whose real carriers often hop as small polarons, while in our tests the electrons' masses of 12 semiconductors were 8% off HSE06's."}, "notes": ["A carrier's mass is the harmonic mean over directions.", "The distance to the next band is the least at one k-point, among the states within 0.1 eV of the edge.", "Spin–orbit coupling on its heavy atoms can change the masses markedly.", "Values are capped at 50 mₑ. A heavier mass is only rough, and the interpolation's noise can make it far too light.", "The remaining notes are on the crystal's structure and ground state.", "The gap in r²SCAN is typically 20 to 30% too narrow, by our tests."], "values": {"electron_mass_mₑ": 0.61, "electron_masses_by_direction_mₑ": {"in the ab plane": 0.41, "along c": "over 50"}, "electron_density_of_states_mass_mₑ": 1.3, "effective_density_of_conduction_states_at_300_K_per_cm3": 3.6e+19, "conduction_bottom_at": "Z", "distance_to_the_next_conduction_band_eV": 0.32, "hole_mass_mₑ": 4.4, "hole_masses_by_direction_mₑ": {"in the ab plane": 3.1, "along c": 40}, "hole_density_of_states_mass_mₑ": 12, "effective_density_of_valence_states_at_300_K_per_cm3": 1e+21, "valence_top_at": "R", "distance_to_the_next_valence_band_eV": 0.0}, "structure": {"cell": {"a": 8.942, "c": 11.758}, "sites": [["Ba", "4g", 0.1663, 0.6663, 0], ["Ga", "2b", 0, 0, 0.5], ["Ga", "4e", 0, 0, 0.1672], ["Te", "4h", 0.1881, 0.6881, 0.5], ["Te", "8k", 0.3372, 0.8372, 0.2559], ["O", "8j", 0.1009, 0.188, 0.5], ["O", "8k", 0.1977, 0.6977, 0.3208], ["O", "16l", 0.0855, 0.2011, 0.149], ["F", "2a", 0, 0, 0], ["F", "4e", 0, 0, 0.3274], ["F", "4f", 0, 0.5, 0.1339]], "relaxed_in": "r²SCAN", "starting_structure": "a calculated one from the Open Quantum Materials Database"}, "ground_state": {"method": "r²SCAN", "program": "dft", "energy_above_hull_meV_per_atom": 0, "magnetic_order": "none"}, "notes_on_the_results": {"notes": ["Electrons, whose edge lies at Z: 0.41 mₑ in the ab plane and 10000 along c, with a harmonic mean of 0.61. Their density-of-states mass, with all bands and valleys, is 1.27 mₑ. At the edge's own wavevector, the next band lies 0.40 eV higher. Among the states within 0.1 eV of the edge, that vertical distance falls to about 0.32 eV.", "Two bands meet at the valence top, to within 5 meV."]}, "run_times": {"this_property": ["r²SCAN single point with band energies, 7 runs (64 atoms, 18 k-points): from 18 s (bands at 2 k-points) to 5.8 min (bands at 243 k-points) on 16 vCPUs, summing to 17 min.", "BoltzTraP2, band interpolation and Boltzmann transport (64 atoms, 12 bands, 392 irreducible k-points): 5 s on 4 vCPUs (AMD EPYC).", "Together these used 4.5 vCPU-hours."]}}